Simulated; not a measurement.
{"formula": "As2O5", "space_group": "P2_12_12_1", "property": "electronic permittivity and Born charges", "method": {"name": "HSE06 perturbation theory, with the ions held, on the structure from r²SCAN", "program": "dft", "known_error": "In our tests of HSE06 on 19 crystals without moments, the electronic permittivity was typically 2% from the measured one, and at worst 35% too low."}, "notes": ["The indices and the reflectance, at normal incidence, hold well below the gap and above the vibrations, and the polarisability is by Clausius and Mossotti's relation. A single permittivity is a mean over directions, and the single index and the reflectance follow from the mean electronic permittivity. The principal indices are listed lowest first, and the birefringence is their spread.", "Tensors have x along a and y in the plane of a and b, and a Born tensor is that of the atom at its site's listed position, with a row for each direction of the field. An element's sites are numbered in the structure's order.", "The structure's stability wasn't tested in HSE06.", "The remaining notes are on the crystal's structure and ground state.", "The gap in r²SCAN is typically 20 to 30% too narrow, by our tests."], "structure": {"cell": {"a": 4.643, "b": 8.49, "c": 8.692}, "sites": [["As", "4a", 0.1156, 0.0326, 0.284], ["As", "4a", 0.1221, 0.6528, 0.902], ["O", "4a", 0.0492, 0.0049, 0.4748], ["O", "4a", 0.0965, 0.3161, 0.5408], ["O", "4a", 0.1392, 0.1088, 0.7538], ["O", "4a", 0.1755, 0.52, 0.3306], ["O", "4a", 0.2109, 0.2233, 0.2525]], "relaxed_in": "r²SCAN", "starting_structure": "a measured one from the Crystallography Open Database"}, "values": {"electronic_permittivity": 3.23, "refractive_index": 1.8, "principal_refractive_indices": [1.781, 1.782, 1.826], "birefringence": 0.045, "reflectance_below_the_gap": 0.081, "electronic_polarisability_Å3_per_formula_unit": 8.71, "electronic_permittivity_tensor": [[3.33, 0, 0], [0, 3.17, 0], [0, 0, 3.18]], "born_charges_e": [{"site": "As1", "mean": 3.95, "tensor": [[3.97, -0.02, -0.14], [0.4, 3.93, 1.14], [-0.01, 1.17, 3.96]]}, {"site": "As2", "mean": 5.01, "tensor": [[5.53, -0.56, 0.15], [1.0, 4.65, 0.36], [-0.5, 0.33, 4.84]]}, {"site": "O1", "mean": -1.77, "tensor": [[-1.38, 0.18, 0.59], [0.23, -1.31, -0.47], [0.54, -0.57, -2.61]]}, {"site": "O2", "mean": -1.8, "tensor": [[-2.27, -0.5, 0.6], [-0.44, -1.55, 0.24], [0.57, 0.26, -1.57]]}, {"site": "O3", "mean": -1.82, "tensor": [[-2.27, 0.71, -0.79], [0.72, -1.57, 0.66], [-0.77, 0.69, -1.63]]}, {"site": "O4", "mean": -1.82, "tensor": [[-2.19, 0.68, -0.71], [0.67, -1.64, 0.73], [-0.82, 0.72, -1.62]]}, {"site": "O5", "mean": -1.75, "tensor": [[-1.39, -0.54, -0.21], [-0.61, -2.5, -0.54], [-0.28, -0.49, -1.37]]}]}, "ground_state": {"method": "r²SCAN", "program": "dft", "energy_above_hull_meV_per_atom": 0, "magnetic_order": "none"}, "run_times": {"this_property": ["HSE06 single point (28 atoms, 16 k-points): 33 s on 16 vCPUs (AMD EPYC).", "HSE06 DFPT permittivity and Born charges with their ground state (28 atoms, 16 k-points, further k-points of its own for the field's response): 2.0 min on 16 vCPUs (AMD EPYC).", "Together these used 42 vCPU-minutes."]}}